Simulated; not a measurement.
{"reaction": "MoH4 → MoH3 + H", "what": "Loss of H from molybdenum tetrahydride as a radical, in the gas", "about": "Each species is calculated as one uncharged molecule in vacuum, in its lowest form found, whatever its form in a real solid, liquid or vapour. Molecules are chosen to fill series, and some have never been made.", "series": ["Loss of H from MH4 as a radical, in the gas", "Loss of X from MoX4 as a radical, in the gas", "Loss of H from MoHₙ as a radical, in the gas"], "method": {"program": "The DFT code, in Gaussian basis sets, with all electrons and scalar relativity (X2C).", "structures": "Shapes, conformers and spins were searched with the learned potential OrbMol-v2. The lowest few of each spin were then relaxed in PBE0-D3(BJ), which also gave the harmonic vibrations. That used x2c-TZVPPall on C and H, and the energies' basis on other atoms.", "energies": "Single points on those structures, each with a search for lower electronic states, in x2c-TZVPPall (quadruple zeta from K on) with added diffuse functions, and with no counterpoise correction. Open shells are unrestricted, and so is a singlet where that lowers it. Each species has the spin that is lowest in ωB97M-V, which is the main method. ωB97M(2) is a double hybrid. Its second-order term can fail badly for a partly filled d shell, above all in the first row.", "CCSD(T)": "On restricted Hartree–Fock orbitals, in x2c-TZVPPall, plus MP2's change on going to x2c-QZVPPall with added diffuse functions. Hf to Hg instead have cc-pwCVTZ-PP and cc-pwCVQZ-PP, with core potentials. The valence is correlated, with any shells just under it, and the rest is frozen. It isn't extrapolated to a complete basis.", "thermal_terms": "An ideal gas at 1 bar, of rigid rotors with PBE0-D3(BJ)'s unscaled harmonic vibrations. The entropy of modes under about 100 cm⁻¹ is damped by Grimme's formula. Only one conformer counts, so entropies and free energies of floppy molecules are rough. All the methods share these terms, and the spin–orbit shift.", "charges_and_bond_orders": "Intrinsic charges and spin populations come from the DFT code's own form of intrinsic atomic orbitals, and bond orders are Wiberg–Mayer indices in similar orbitals.", "spin_orbit_coupling": "Its shift is that of self-consistent two-component PBE0, in a triple-zeta basis with spin–orbit core potentials on heavy atoms. A light degenerate radical has its first-order lowering instead, and a free F, Cl or Br atom has its hydride's shift plus that lowering (an atom's from the DFT code's built-in PBE atom)."}, "check_against_measurements": "This reaction counts as unchecked, as the check had too few cases like it. On 30 measured transition metals' bond enthalpies (nearly all to F, Cl or methyl, and none of them to Zr or Hf), ωB97M-V is off by a mean of 18 kJ/mol (4.8%), and passes the marks that were set beforehand.", "check_of_the_search": "Of 139 random reactions that were searched again, with 2.5 times the effort and other random starts, 0 of 263 species and 2 of 32 saddles came out over 4 kJ/mol lower. The largest fall in a barrier was 41 kJ/mol (13%). The reaction enthalpies moved by a mean of 0.1 kJ/mol (0.04%). That leaves out 1 whose repeat hadn't ended.", "products_less_reactants": {"enthalpy_at_298_K_kJ_per_mol": {"ωB97M-V": 243.3, "PBE0-D3(BJ)": 233.8, "r²SCAN-D4": 247.3, "ωB97M(2)": 241.4, "CCSD(T)": 243.9}, "agreement": "The 5 values agree on its sign. They span 14 kJ/mol, or 6% of ωB97M-V's.", "its_parts_kJ_per_mol": {"ωB97M-V electronic energy": 258.7, "spin–orbit shift": 0.0, "PBE0-D3(BJ) zero-point energy": -21.2, "heating to 298 K": 5.8}, "PBE0-D3(BJ)_entropy_at_298_K_J_per_mol_K": 123, "ωB97M-V_Gibbs_energy_at_1_bar_kJ_per_mol": {"298 K": 207, "500 K": 181, "700 K": 155}, "D3(BJ)_dispersion's_part_of_PBE0's_value_kJ_per_mol": 1.5}, "the_broken_bond_in_PBE0-D3(BJ)": {"ligand": "H", "distances_Å": {"Mo–H": 1.687}, "bond_order": 0.95, "relaxed_force_constant_N_per_m": 214, "ligand's_intrinsic_charge_e": -0.2, "ligand's_Bader_charge_e": -0.36, "electronic_energy_to_part_the_unrelaxed_fragments_kJ_per_mol": 250, "their_relaxation_afterwards_kJ_per_mol": {"the rest": -1, "the ligand": 0}}, "ceilings_on_the_rate": {"method": "A rough ceiling, as no path was searched: the equilibrium constant, times the rate at which the two products would rejoin if every collision of hard spheres 5 Å across did so, and at most kT/h. A barrier to rejoining, a change of spin or the need to line up makes the real rate lower, perhaps by powers of ten. It's the forward rate alone, in the high-pressure limit, so a small molecule at a reactor's pressure can be far slower, and a surface far faster. The rates aren't checked against measurements, and an error of 10 kJ/mol changes one 8-fold at 300 °C. The methods share their entropies, whose error can be tenfold too, and isn't in the spread.", "200 °C": {"log10_of_the_rate_per_s": {"ωB97M-V": -9.8, "PBE0-D3(BJ)": -8.7, "r²SCAN-D4": -10.2, "ωB97M(2)": -9.6, "CCSD(T)": -9.8}, "spread_across_methods_in_powers_of_ten": 1.5, "in_ωB97M-V": {"set_by": "the products' parting", "ΔH_kJ_per_mol": 245, "log10_of_the_prefactor_of_exp(−ΔH/RT)_per_s": 17.3}}, "300 °C": {"log10_of_the_rate_per_s": {"ωB97M-V": -5.1, "PBE0-D3(BJ)": -4.2, "r²SCAN-D4": -5.5, "ωB97M(2)": -4.9, "CCSD(T)": -5.1}, "spread_across_methods_in_powers_of_ten": 1.2, "in_ωB97M-V": {"set_by": "the products' parting", "ΔH_kJ_per_mol": 246, "log10_of_the_prefactor_of_exp(−ΔH/RT)_per_s": 17.3}}, "400 °C": {"log10_of_the_rate_per_s": {"ωB97M-V": -1.8, "PBE0-D3(BJ)": -1.0, "r²SCAN-D4": -2.1, "ωB97M(2)": -1.6, "CCSD(T)": -1.8}, "spread_across_methods_in_powers_of_ten": 1.0, "in_ωB97M-V": {"set_by": "the products' parting", "ΔH_kJ_per_mol": 247, "log10_of_the_prefactor_of_exp(−ΔH/RT)_per_s": 17.4}}}, "species": [{"species": "MoH4", "name": "molybdenum tetrahydride", "formula": "H4Mo", "spin": "triplet", "⟨S²⟩_in_ωB97M-V": 2.023, "spins_tried": ["singlet", "triplet"], "electronic_energies_of_other_low_spins_over_this_one_kJ_per_mol": {"broken-symmetry singlet (a mixture of spins, with ⟨S²⟩ = 1.00 in ωB97M-V)": {"ωB97M-V": 41.2, "PBE0-D3(BJ)": 46.7, "r²SCAN-D4": 52.1, "ωB97M(2)": 41.2}}, "starts_relaxed": {"by the learned potential": 22, "by DFT, until clearly higher": 11}, "in_PBE0-D3(BJ)": {"bonds_to_the_centre": [{"ligand": "H", "count": 4, "distances_Å": {"Mo–H": 1.687}, "bond_order": 0.95, "relaxed_force_constant_N_per_m": 214, "ligand's_intrinsic_charge_e": -0.2}], "angles_degrees": {"H–Mo–H": [109, 110]}, "centre's_charge_e": {"intrinsic": 0.79, "Bader": 1.44}, "centre's_intrinsic_spin_population": 2.31, "dipole_moment_D": 0.01, "highest_filled_level_eV": -7.32, "orbital_gap_eV": 5.09, "zero_point_energy_kJ_per_mol": 64.2, "entropy_at_298_K_J_per_mol_K": 238, "strongest_harmonic_infrared_bands_[cm⁻¹,km/mol]": [[550, 460], [1899, 793]], "atoms_Å": "Mo 0.000 0.000 0.000; H -0.101 1.378 -0.968; H -0.894 0.234 1.411; H 1.613 -0.294 0.397; H -0.621 -1.322 -0.844"}}, {"species": "MoH3", "name": "molybdenum trihydride", "formula": "H3Mo", "spin": "quartet", "⟨S²⟩_in_ωB97M-V": 3.781, "spins_tried": ["doublet", "quartet"], "electronic_energies_of_other_low_spins_over_this_one_kJ_per_mol": {"broken-symmetry doublet (a mixture of spins, with ⟨S²⟩ = 1.76 in ωB97M-V)": {"ωB97M-V": 68.8, "PBE0-D3(BJ)": 70.8, "r²SCAN-D4": 62.1, "ωB97M(2)": 71.3}}, "starts_relaxed": {"by the learned potential": 22, "by DFT, until clearly higher": 10}, "in_PBE0-D3(BJ)": {"bonds_to_the_centre": [{"ligand": "H", "count": 3, "distances_Å": {"Mo–H": 1.695}, "bond_order": 0.94, "relaxed_force_constant_N_per_m": 203, "ligand's_intrinsic_charge_e": -0.21}], "angles_degrees": {"H–Mo–H": [107]}, "centre's_charge_e": {"intrinsic": 0.63, "Bader": 1.12}, "centre's_intrinsic_spin_population": 3.32, "dipole_moment_D": 2.52, "highest_filled_level_eV": -6.69, "orbital_gap_eV": 4.66, "zero_point_energy_kJ_per_mol": 43.0, "entropy_at_298_K_J_per_mol_K": 246, "strongest_harmonic_infrared_bands_[cm⁻¹,km/mol]": [[410, 206], [593, 134], [1854, 592], [1891, 38]], "atoms_Å": "Mo 0.000 0.000 0.000; H 0.557 -1.516 -0.516; H -1.231 0.463 -1.070; H 1.276 1.096 -0.213"}}, {"species": "H", "name": "hydrogen atom", "formula": "H", "smiles": "[H]", "spin": "doublet", "⟨S²⟩_in_ωB97M-V": 0.75}], "run_times": ["search over shapes, conformers and spins, with the learned potential OrbMol-v2, 2 runs (4 to 5 atoms): 17 to 18 s each on 4 vCPUs (AMD EPYC).", "PBE0-D3(BJ) relaxations and vibrations, in the DFT code, 3 runs (1 to 5 atoms): 4 to 354 s each on 4 vCPUs (AMD EPYC, Intel Xeon).", "single points in four functionals, with PBE0's charges and bond orders, in the DFT code, 5 runs (1 to 5 atoms): 7 to 63 s each on 4 vCPUs (AMD EPYC, Intel Xeon).", "PBE0 single points without and with spin–orbit coupling, in the DFT code, 3 runs (1 to 5 atoms): 3 to 24 s each on 4 vCPUs (AMD EPYC).", "CCSD(T) in a triple-zeta basis, and MP2 in a quadruple-zeta one, in the DFT code, 3 runs (1 to 5 atoms): 2 to 43 s each on 4 vCPUs (AMD EPYC).", "PBE0-D3(BJ) single points of the two unrelaxed fragments, in the DFT code (4 atoms): 5 s on 4 vCPUs (AMD EPYC)."]}